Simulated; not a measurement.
{"step": "cyclo[CCHCHCHCHCH]* → cyclo[CCCHCHCHCH]* + H*", "face": "Ir(211)", "about": "Part of a network of reactions for the thermal atomic layer deposition of Ir on itself. The slab was cut from the crystal at rev-vdW-DF2's lattice (a = 3.859 Å), and is 8.5 Å thick, with its lowest 50% of atoms held. It has (111) terraces three atoms wide, between (100) steps. In rev-vdW-DF2's tests of this slab with Cl, CO and an adatom, a finer k-mesh than the energies' moved an energy of adsorption by up to 0.008 eV (0.4%), a wider cell (where the site was the same) by 0.009 eV (0.5%), and more held layers by 0.02 eV (1.2%), where the percentages are of those energies' mean size.", "method": "Plane-wave PAW DFT in our DFT code. rev-vdW-DF2 made the structures and vibrations, from starts that learned potentials proposed, and r²SCAN+rVV10, optB88-vdW and RPBE are single points on those structures. optB88-vdW is close kin to rev-vdW-DF2, so their agreement shows little, and RPBE has no dispersion, so it binds large fragments too weakly. A star marks what is adsorbed. Each fragment is alone in its cell on a clean face, where a film that grows is crowded and rough. Energies are electronic, with no zero-point energy unless they say so. The slab is Ir72, with its lowest 36 atoms held, in a cell of 1.09 nm² by 27.5 Å, with a dipole correction. Its k-mesh is 2×2 shifted for structures and 3×3 shifted for energies, which are extrapolated from a Gaussian smearing of 0.2 eV. Each energy had a search for lower electronic states. rev-vdW-DF2's also tested for a magnet, and the other methods have spin only where it found one. Wavenumbers are with the slab held still, so by the reduced mass the stretch of a bond to one of its atoms is too low, by up to about half where that atom is much the lighter. Reactants and products are each at their lowest found, and apart, from runs that aren't among those timed here. Atoms count as bonded within 1.22 times the sum of their covalent radii plus 0.1 Å, and hollows of different stacking aren't told apart.", "search": "The learned potential PET-MAD began 18 scans and 40 guesses with the bonds half made, and refined the lowest, which it also tried at 24 other places. Another learned potential climbed from 32 copies of the lowest tops. DFT tried 3 of the lowest paths, and a lower one may exist. Moves between sites and conformers are taken to be faster than the step. One calculator jumped between all these structures, which is the likely cause of any warning on its trajectory's energy.", "known_errors": ["Against 15 barriers of small molecules on Ru, Rh, Ir and NiAl, derived from measurements (three are those of functionals that match molecular beams, one of them RPBE), the mean absolute error was 0.41 eV (46% of the mean size) in rev-vdW-DF2, 0.50 (55%) in r²SCAN+rVV10, 0.35 (39%) in optB88-vdW and 0.16 (18%) in RPBE. On average rev-vdW-DF2 put the 7 from the gas 0.56 eV (77%) too low, the 5 splittings on the surface 0.29 eV (31%) too low and the 3 recombinations 0.28 eV (22%) too high. In rev-vdW-DF2, 29 differences between them of over 0.2 eV (0.87 on average) were 58% off, and 86% had the right sign. So rev-vdW-DF2 missed our pass mark (0.2 eV and 25%, with differences under 50% off and 85% right in sign). RPBE met it. Trends between faces are barely tested. No measured case had a halogen, a precursor or a large ligand, or was on Mo or a silicide.", "A random 162 steps were searched again on PET-MAD alone, about three times as hard and from another seed. In rev-vdW-DF2 its top was over 0.1 eV lower (about 14% of a typical barrier) in 24, and that much higher in 11. Only 10 of the lower ones were converged saddles that lead to the products, and those were at most 0.5 eV lower.", "As a test of the program alone, VASP made r²SCAN+rVV10 single points on the same structures for 1099 steps of smaller fragments without spin. Its barriers differed from our DFT code's by a mean 0.004 eV (0.6% of their mean size), and by at most 0.03."], "outcome": "The top is a saddle that was converged on DFT's forces, with a negative curvature along its mode. DFT relaxations from its two sides gave the structures before and after it. Those could stop at 0.05 eV/Å, so either may be a shelf and no true minimum.", "top_above_the_reactants_eV": {"rev-vdW-DF2": 0.98, "r²SCAN+rVV10": 1.05, "optB88-vdW": 1.03, "RPBE": 1.01, "range": "0.07 eV, 7% of their mean size (0.07 eV without RPBE)"}, "reaction_energy_eV": {"rev-vdW-DF2": 0.04, "r²SCAN+rVV10": 0.06, "optB88-vdW": -0.01, "RPBE": -0.25, "range": "0.31 eV, of values near zero (0.07 eV without RPBE)", "signs": "differ, but only by RPBE's"}, "rates": {"about": "By transition-state theory, at kT/h over the highest in free energy of the top and the two sides, with no tunnelling, diffusion or count of equivalent paths. Where two fragments meet, a constant is per site, and is to be multiplied by both coverages. The adsorbate's atoms vibrate harmonically on a rigid slab, with imaginary modes and those under 50 cm⁻¹ raised to that, which understates the entropy of what is loosely bound.", "°C": [200, 300, 400], "forward": {"rev-vdW-DF2_zero_point_change_to_the_top_eV": -0.17, "rev-vdW-DF2_prefactor_over_the_top_at_300_°C_per_s": "6.9e+12", "log10_rate_constant_per_s": {"rev-vdW-DF2": [4.1, 5.7, 6.8], "r²SCAN+rVV10": [3.3, 5.1, 6.3], "optB88-vdW": [3.6, 5.2, 6.4], "RPBE": [3.7, 5.4, 6.6], "range": [0.8, 0.6, 0.5], "range_without_RPBE": [0.8, 0.6, 0.5]}}, "backward": {"rev-vdW-DF2_zero_point_change_to_the_top_eV": -0.06, "rev-vdW-DF2_prefactor_over_the_top_at_300_°C_per_s": "4.0e+12", "log10_rate_constant_per_s": {"rev-vdW-DF2": [3.2, 4.8, 6.0], "r²SCAN+rVV10": [2.6, 4.4, 5.6], "optB88-vdW": [2.2, 4.0, 5.3], "RPBE": [-0.2, 2.1, 3.7], "range": [3.4, 2.7, 2.3], "range_without_RPBE": [1.0, 0.8, 0.7]}}}, "in_rev-vdW-DF2": {"apart": {"cyclo[CCHCHCHCHCH]*": "C to 1 Ir (×5); C to 2 Ir", "cyclo[CCCHCHCHCH]*": "C to 2 Ir (×2); C to 1 Ir (×2)", "H*": "H to 2 Ir"}, "along_the_path": {"before": {"eV_against_the_top_on_the_structures_mesh": -0.97, "parting_C2–H3_Å": 1.1, "bonded": "C to 1 Ir (×5); C to 2 Ir"}, "top": {"eV_against_the_top_on_the_structures_mesh": 0.0, "parting_C2–H3_Å": 1.56, "bonded": "C to 1 Ir (×5); C to 2 Ir; H to 1 Ir"}, "after": {"eV_against_the_top_on_the_structures_mesh": -0.47, "parting_C2–H3_Å": 2.48, "bonded": "C to 2 Ir (×2); H to 1 Ir; C to 1 Ir (×4)"}}, "at_the_top": {"bonds_to_the_slab_Å": {"C1–Ir(s)": [1.96], "C2–Ir(s)": [2.12, 2.31], "H3–Ir(s)": [1.67], "C4–Ir(s)": [2.2], "C6–Ir(s)": [2.17], "C8–Ir(s)": [2.16], "C10–Ir(s)": [2.35]}, "own_bonds_Å": {"C1–C2": 1.44, "C2–C4": 1.48, "C4–C6": 1.45, "C6–C8": 1.48, "C1–C10": 1.44, "C8–C10": 1.47}, "bader_charge_e": -0.38, "bader_charges_e": {"C1": -0.16, "C2": -0.17, "C4": -0.07, "C6": -0.09, "C8": -0.09, "C10": -0.07}, "work_function_eV": {"clean": 5.53, "with_it": 4.65}, "d_band_centre_of_the_bonded_atoms_when_clean_eV": -2.13, "largest_move_of_a_slab_atom_Å": 0.26, "wavenumbers_cm-1": "873i 137 213 250 300 377 381 453 495 528 560 607 638 773 797 834 849 879 909 972 986 1103 1117 1264 1276 1309 1328 1366 1850 3000 3043 3045 3058", "structure_Å": "C1 0.00 0.00 0.61; C2 0.82 -1.18 0.66; H3 2.29 -0.91 1.11; C4 0.31 -2.31 1.47; H5 1.02 -2.98 1.96; C6 -1.05 -2.25 1.97; H7 -1.32 -2.92 2.78; C8 -1.94 -1.09 1.74; H9 -2.66 -0.88 2.55; C10 -1.35 0.08 1.09; H11 -1.73 1.06 1.39; Ir(s) 0.75 1.25 -0.70; Ir(s) 0.37 -1.51 -1.39; Ir(s) 2.76 -0.66 -0.48; Ir(s) -1.07 -3.32 0.08; Ir(s) -3.22 -1.59 0.07; Ir(s) -1.75 0.29 -1.21"}}, "run_times": ["a search for a fragment's poses with the learned potential PET-MAD (83 atoms): 599 s on 16 vCPUs (AMD EPYC).", "a search for a step's saddles with the learned potential PET-MAD (83 atoms): 1,477 s on 16 vCPUs (Intel Xeon).", "rev-vdW-DF2 search for a saddle and its ends in our DFT code, with the learned potential PET-MAD choosing the steps, 2 runs (83 atoms): 798 to 1,789 s each on 16 vCPUs (AMD EPYC, Intel Xeon).", "rev-vdW-DF2 relaxation of a slab in our DFT code (72 atoms): 37 s on 16 vCPUs (AMD EPYC).", "rev-vdW-DF2 single point on a slab in our DFT code, with a search for lower electronic states, 3 runs (72 to 83 atoms): 43 to 546 s each on 16 vCPUs (AMD EPYC).", "r²SCAN+rVV10 single point on a slab in our DFT code, with a search for lower electronic states, 2 runs (72 to 83 atoms): 302 to 308 s each on 16 vCPUs (AMD EPYC, Intel Xeon).", "optB88-vdW single point on a slab in our DFT code, with a search for lower electronic states, 2 runs (72 to 83 atoms): 76 to 274 s each on 16 vCPUs (AMD EPYC, Intel Xeon).", "RPBE single point on a slab in our DFT code, with a search for lower electronic states, 2 runs (72 to 83 atoms): 53 to 59 s each on 16 vCPUs (AMD EPYC).", "searches for saddles and their ends with a learned potential, and not DFT (83 atoms): 30 s on one shared H100.", "rev-vdW-DF2 force constants of an adsorbate by finite differences in our DFT code, 2 runs (83 atoms): 651 to 1,471 s each on 16 vCPUs (AMD EPYC)."]}